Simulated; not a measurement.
{"formula": "Ca3MgZn3", "space_group": "C2/m", "property": "relaxed structure and formation energy", "method": {"name": "r²SCAN", "program": "dft", "known_error": "On alloys and other crystals with few anions or none in our tests, it missed measured formation enthalpies by 0.05 eV per atom and volumes by 1.5% on average. Its competing phases and elements may have used any of our builds. Put on one zero, their energies agreed within 0.13 meV per atom in nine of ten, but about one magnetic run in fifty ended in another state."}, "notes": ["A learned potential took the relaxation's first steps, and DFT finished it. No distortion of lower symmetry was looked for, except any that an order of spins or orbitals brings, so the crystal may be unstable against one.", "The hull is built from a list of measured and predicted phases of these elements, in the same method. Most of those were relaxed by a learned potential and then loosely by DFT, which in a few left the potential's cell as it was.", "The states at the Fermi level are averaged over about 0.1 eV.", "A label such as Ca1 counts that element's sites, in the structure's order.", "The formation energy is relative to fcc Ca, hcp Mg and hcp Zn.", "Our list of phases has no other structure of this formula, so none was compared."], "values": {"formation_energy_eV_per_atom": -0.218, "energy_above_hull_meV_per_atom": 23, "cohesive_energy_eV_per_atom": 1.99, "band_gap_eV": 0.0, "states_at_fermi_level_per_eV_per_atom": 0.69, "unenhanced_sommerfeld_coefficient_mJ_per_K2_per_mol_of_atoms": 1.62, "density_g_per_cm3": 3.13, "volume_Å3_per_atom": 25.8, "magnetic_order": "none", "dimensions_of_bonding": 3, "is_polar": false, "nearest_neighbours_Å": {"Zn–Zn": 2.52, "Mg–Zn": 2.74, "Ca–Zn": 3.14}, "neighbours": {"Ca1": "6 Zn (4 at 3.14 and 2 at 3.23 Å), 4 Mg (2 at 3.37, 1 at 3.50 and 1 at 3.51 Å) and 3 Ca (2 at 3.88 and 1 at 3.90 Å)", "Ca2": "7 Zn at 3.19 to 3.52 Å and 8 Ca at 3.95 to 4.19 Å", "Ca3": "6 Zn at 3.17 to 3.57 Å, 2 Mg at 3.53 Å and 6 Ca at 3.88 to 4.02 Å", "Mg": "4 Zn (2 at 2.74, 1 at 2.82 and 1 at 2.94 Å), 2 Mg at 3.30 Å and 6 Ca at 3.37 to 3.53 Å", "Zn1": "1 Zn at 2.52 Å, 3 Mg (2 at 2.74 and 1 at 2.82 Å) and 5 Ca (2 at 3.14, 2 at 3.23 and 1 at 3.27 Å)", "Zn2": "2 Zn at 2.56 Å (111° apart) and 7 Ca at 3.17 to 3.52 Å", "Zn3": "1 Zn at 2.56 Å, 1 Mg at 2.94 Å and 7 Ca at 3.14 to 3.57 Å"}, "lowest_mixture_of_other_formulas": [{"formula": "CaZn", "space_group": "Pnma", "share_of_atoms": 0.571, "formation_energy_eV_per_atom": -0.252, "structure_is_by_analogy": true}, {"formula": "CaMg2", "space_group": "P6_3/mmc", "share_of_atoms": 0.214, "formation_energy_eV_per_atom": -0.131, "structure_is_from": "the Materials Project"}, {"formula": "CaZn2", "space_group": "Imma", "share_of_atoms": 0.214, "formation_energy_eV_per_atom": -0.318, "structure_is_from": "the Materials Project"}], "energy_above_that_mixture_meV_per_atom": 23}, "structure": {"cell": {"a": 11.922, "b": 4.363, "c": 14.825, "beta": 110.48}, "sites": [["Ca", "4i", 0.0116, 0, 0.3722], ["Ca", "4i", 0.1105, 0, 0.9243], ["Ca", "4i", 0.2393, 0, 0.2263], ["Mg", "4i", 0.2604, 0, 0.5862], ["Zn", "4i", 0.3881, 0, 0.458], ["Zn", "4i", 0.406, 0, 0.924], ["Zn", "4i", 0.4606, 0, 0.7713]], "relaxed_in": "r²SCAN", "before_relaxation": {"source": "a calculated one from the Alexandria database", "space_group": "C2/m", "cell": {"a": 11.863, "b": 4.462, "c": 14.731, "beta": 110.19}, "sites": [["Ca", "4i", 0.0122, 0, 0.3726], ["Ca", "4i", 0.1115, 0, 0.9248], ["Ca", "4i", 0.2403, 0, 0.2251], ["Mg", "4i", 0.2607, 0, 0.588], ["Zn", "4i", 0.3861, 0, 0.4553], ["Zn", "4i", 0.401, 0, 0.9248], ["Zn", "4i", 0.4649, 0, 0.7716]]}}, "notes_on_the_results": {"notes": ["The relaxed crystal is itself among the listed phases, one from Alexandria.", "No lower state came from starting with parallel or opposed spins."]}, "run_times": {"relaxation_and_ground_state": ["The learned potential PET-MAD, first guess at the structure, which DFT may not use (14 atoms): 12 s on 4 vCPUs (Intel Xeon).", "r²SCAN single point, 2 runs (14 atoms): 19 s (108 k-points, light settings) and 62 s (36 k-points, spin-polarised) on 4 vCPUs (AMD EPYC).", "r²SCAN single point, 9 runs (14 atoms): from 12 s to 31 s (both of those: 108 k-points, spin-polarised, light settings) on 16 vCPUs, summing to 3.1 min.", "r²SCAN relaxation, 2 runs (14 atoms): 18 s (120 k-points, 5 steps) and 25 s (288 k-points, 4 steps) on 16 vCPUs (AMD EPYC).", "r²SCAN single point with band energies (14 atoms, 144 k-points, bands at 232 k-points): 32 s on 16 vCPUs (AMD EPYC).", "Together these used 75 vCPU-minutes."]}}